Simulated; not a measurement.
{"formula": "ScPdP", "space_group": "Pnma", "property": "plasma frequency and Fermi velocity", "method": {"name": "r²SCAN", "program": "The DFT code and BoltzTraP2 26.3.1", "known_error": "In our tests on 28 metals, its plasma frequencies missed the measured ones by 13% in the median and were mostly too high, most of all in the magnets Fe and FeSn, at 1.7 and 2.6 times the measured."}, "notes": ["BoltzTraP2 interpolated the bands from 9100 irreducible k-points. The sums over the Fermi surface are at 300 K, without spin–orbit coupling. The plasma frequency is Drude's, unscreened. All electrons are taken to have one mean free path λ, which isn't calculated. Correlations that make electrons heavier are left out."], "caution": "Some of these results are doubtful; see the notes after them.", "structure": {"cell": {"a": 6.588, "b": 3.824, "c": 7.513}, "sites": [["Sc", "4c", 0.0347, 0.25, 0.1831], ["Pd", "4c", 0.1451, 0.25, 0.5613], ["P", "4c", 0.243, 0.25, 0.8743]], "relaxed_in": "r²SCAN", "starting_structure": "a calculated one, made by putting other elements into a structure from the Materials Project or the Crystallography Open Database and relaxing it with the learned potential PET-OMat"}, "values": {"plasma_frequency_eV": 0.63, "rms_fermi_velocity_1e5_m_per_s": 2.88, "resistivity_times_mean_free_path_1e-16_ohm_m2": 398, "lowest_plasma_frequency_eV": 0.41, "highest_plasma_frequency_eV": 0.84, "resistivity_times_mean_free_path_along_best_axis_1e-16_ohm_m2": 229, "resistivity_times_mean_free_path_along_worst_axis_1e-16_ohm_m2": 764}, "ground_state": {"method": "r²SCAN", "program": "dft", "energy_above_hull_meV_per_atom": 0, "magnetic_order": "none"}, "notes_on_the_results": {"notes": ["The plasma frequency is 0.84 eV along b, 0.57 along c and 0.41 along a, with a root mean square of 0.63. On their own k-mesh, these sums have 0.029 states per eV and atom at the Fermi level.", "The resistivity times λ is 229 × 10⁻¹⁶ Ω m² along b, 538 along c and 764 along a, with a harmonic mean of 398.", "In this method it has few carriers, whose number rests on a slight overlap of the bands, so these figures are only rough.", "The remaining notes are on the crystal's structure and ground state.", "The ground state's bands, in r²SCAN, touch or overlap only slightly, and that functional can close a real gap."]}, "run_times": {"this_property": ["r²SCAN single point with band energies, 18 runs (12 atoms, 240 k-points): from 6 s (bands at 84 k-points) to 37 s (bands at 1,300 k-points) on 16 vCPUs (AMD EPYC), summing to 7.4 min.", "BoltzTraP2, band interpolation and Boltzmann transport, 4 runs (12 atoms, 4 bands): from 3 s (84 irreducible k-points) to 10 s (1,232 irreducible k-points) on 4 vCPUs (AMD EPYC), summing to 20 s.", "BoltzTraP2, band interpolation and Boltzmann transport, 2 runs (12 atoms, 4 bands): 43 s (3,312 irreducible k-points) and 6.1 min (9,100 irreducible k-points) on 32 vCPUs (AMD EPYC).", "r²SCAN single point with band energies (12 atoms, 240 k-points, bands at 320 k-points): 18 s on 16 vCPUs (AMD EPYC).", "Together these used 5.7 vCPU-hours."]}}